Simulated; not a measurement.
{"formula": "MnFe3Al2", "space_group": "Cmmm", "property": "surface energy and work function", "of": {"face": "(1 1 0)", "terminations": ["Fe, with Mn at 0.55 Å beneath it as cut", "Al, with Fe at 0.53 Å and Al at 1.07 Å beneath it as cut"]}, "method": {"name": "r²SCAN on a slab", "program": "dft", "known_error": "In our r²SCAN tests on four faces of Fe and Ni, work functions were 0.25 to 1.0 eV too low, and Fe's mean surface energy matched measurement; other magnets' are untested."}, "notes": ["The slab was started in the crystal's magnetic order, and no other was tried at the face.", "The surface stress is rough: in our test on one face of a metal, it went from 0.8 to 1.9 N/m with the mesh and the thickness.", "The moments are sizes, for each element's outermost atoms, however deep those lie. Each is within a sphere whose radius is about 0.4 of its atom's shortest bond, so a change in that bond at the face changes the value by that alone.", "The slab's two sides differ, so its energy and stress are their means, and any pair of numbers is in the order of the terminations.", "The slab is bare and stoichiometric. A learned potential (PET-OMat) chose its cut and starting positions, from which r²SCAN relaxed it, with its middle held. A reconstruction may have been missed, and no other thickness was tried.", "The remaining notes are on the crystal's structure and ground state.", "r²SCAN puts the magnetic metals Cr, Fe and Co too low in energy beside many of their compounds, so one that has been made can seem unstable, most of all where that element is among its competing phases.", "r²SCAN can give a metal moments that are too large, or that the real one lacks, and can choose the wrong order."], "caution": "The crystal's structure or ground state is in some doubt; see the notes after the results.", "values": {"mean_surface_energy_J_per_m2": 2.23, "work_function_eV": [3.73, 4.04], "mean_tensile_surface_stress_averaged_over_directions_N_per_m": 1.7, "outer_atoms_move_out_from_slab_middle_A": [{"Fe": -0.12}, {"Al": -0.02}], "moment_within_spheres_of_topmost_atoms_μB": [{"Fe": 2.86, "Mn": 3.83}, {"Fe": 2.77, "Mn": 3.0}], "their_moment_within_spheres_in_the_crystal_μB": [{"Fe": 2.55, "Mn": 3.11}, {"Fe": 2.61, "Mn": 3.11}]}, "structure": {"cell": {"a": 3.451, "b": 11.605, "c": 3.796}, "sites": [["Mn", "2a", 0, 0, 0], ["Fe", "2c", 0.5, 0, 0.5], ["Fe", "4j", 0, 0.1669, 0.5], ["Al", "4i", 0, 0.3385, 0]], "relaxed_in": "r²SCAN", "starting_structure": "a calculated one from the Alexandria database", "slab": {"atoms": 24, "thickness_A": 13.2, "surface_cell": {"a": 3.8, "b": 6.05, "gamma": 90.0}}}, "ground_state": {"method": "r²SCAN", "program": "dft", "energy_above_hull_meV_per_atom": 66, "magnetic_order": "ferromagnetic"}, "notes_on_the_results": {"notes": ["The cut breaks 26.1 Fe–Al (2.57 to 2.75 Å), 13.1 Fe–Fe (2.59 Å), 8.7 Mn–Al (2.55 Å), 8.7 Mn–Fe (2.57 Å) and 4.4 Al–Al (2.68 Å) bonds per nm², for the two new faces together.", "Another cut of this face gives 2.2 J/m².", "The remaining notes are on the crystal's structure and ground state.", "The crystal's relaxation moved far from the starting structure."]}, "run_times": {"this_property": ["The learned potential PET-OMat, first guess at the structure, which DFT may not use (6 atoms): 13 s on 4 vCPUs (AMD EPYC).", "The learned potential PET-OMat, screening and relaxations of candidate slabs, 3 runs (at most 96 atoms): from 37 s (1 face) to 3.3 min (14 faces) on 16 vCPUs, summing to 4.6 min.", "r²SCAN relaxation in a fixed cell (18 atoms, 110 k-points, spin-polarised, cell with vacuum, 5 steps): 4 s on one H100 GPU.", "r²SCAN relaxation in a fixed cell, 3 runs (spin-polarised, cell with vacuum): from 79 s (24 atoms, 66 k-points, 5 steps) to 2.4 min (48 atoms, 36 k-points, 6 steps) on 16 vCPUs (AMD EPYC), summing to 5.1 min.", "r²SCAN single point, 2 runs (spin-polarised): 92 s (18 atoms, 240 k-points, cell with vacuum) and 92 s (6 atoms, 2,880 k-points) on 4 vCPUs (Intel Xeon 6975P-C).", "r²SCAN single point, 6 runs (spin-polarised): from 26 s (6 atoms, 2,592 k-points) to 1.8 min (24 atoms, 144 k-points, cell with vacuum) on 16 vCPUs (AMD EPYC), summing to 6.3 min.", "Together these used 4.5 vCPU-hours and 4 s of an H100.", "These runs were for 4 cuts of its faces together."]}}